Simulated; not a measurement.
{"formula": "C20H20Br4I2N4", "space_group": "P-1", "property": "effective masses", "method": {"name": "r²SCAN+rVV10 without spin–orbit coupling or phonons, as the bare bands' conductivity masses, averaged over each edge's carriers at 300 K", "program": "The DFT code and BoltzTraP2 26.3.1"}, "notes": ["A carrier's mass is the harmonic mean over directions.", "The distance to the next band is the least at one k-point, among the states within 0.1 eV of the edge.", "Coordinates of k are in the reciprocal axes of the conventional cell.", "The remaining notes are on the crystal's structure and ground state.", "In a crystal of molecules, the gap in r²SCAN+rVV10 was typically 35 to 45% narrower than by G₀W₀ in our tests."], "caution": "Some of these results are doubtful; see the notes after them.", "values": {"electron_mass_mₑ": 2.7, "electron_masses_by_direction_mₑ": {"along b": 1.1, "normal to the bc plane": 4.7, "at 11° from c": 36}, "electron_density_of_states_mass_mₑ": 3.6, "effective_density_of_conduction_states_at_300_K_per_cm3": 1.7e+20, "conduction_bottom_at": "zone-boundary point k = (0.5, 0, 0)", "distance_to_the_next_conduction_band_eV": 0.55, "hole_mass_mₑ": 4.7, "hole_masses_by_direction_mₑ": {"at 4° from the normal to the ac plane": 2.8, "at 24° from [101]": 4.1, "at 18° from c": 28}, "hole_density_of_states_mass_mₑ": 5.7, "effective_density_of_valence_states_at_300_K_per_cm3": 3.4e+20, "valence_top_at": "zone-boundary point k = (0.5, 0, −0.5)", "distance_to_the_next_valence_band_eV": 0.24}, "structure": {"cell": {"a": 8.21, "b": 9.26, "c": 9.657, "alpha": 101.79, "beta": 108.66, "gamma": 113.31}, "sites": [["C", "2i", 0.0662, 0.3844, 0.0119], ["C", "2i", 0.0578, 0.882, 0.6989], ["C", "2i", 0.1258, 0.376, 0.5366], ["C", "2i", 0.1374, 0.6776, 0.0694], ["C", "2i", 0.127, 0.8752, 0.4634], ["C", "2i", 0.1602, 0.4738, 0.6867], ["C", "2i", 0.2014, 0.5593, 0.0801], ["C", "2i", 0.2428, 0.4624, 0.4689], ["C", "2i", 0.3008, 0.6439, 0.7568], ["C", "2i", 0.3785, 0.6333, 0.5494], ["H", "2i", 0.0672, 0.107, 0.2932], ["H", "2i", 0.0308, 0.854, 0.3439], ["H", "2i", 0.0764, 0.4187, 0.7467], ["H", "2i", 0.0984, 0.818, 0.7762], ["H", "2i", 0.1835, 0.009, 0.7432], ["H", "2i", 0.2299, 0.8301, 0.456], ["H", "2i", 0.2294, 0.3974, 0.3557], ["H", "2i", 0.2129, 1.0114, 0.5326], ["H", "2i", 0.3297, 0.7205, 0.8725], ["H", "2i", 0.469, 0.7009, 0.4982], ["N", "2i", 0.011, 0.7915, 0.5377], ["N", "2i", 0.4083, 0.7254, 0.6906], ["I", "2i", 0.3448, 0.9468, 0.1756], ["Br", "2i", 0.1619, 0.2299, 0.0298], ["Br", "2i", 0.4754, 0.6331, 0.1846]], "relaxed_in": "r²SCAN+rVV10", "starting_structure": "a measured one from the Crystallography Open Database"}, "ground_state": {"method": "r²SCAN+rVV10", "program": "dft", "energy_above_hull_meV_per_atom": 332, "magnetic_order": "none"}, "notes_on_the_results": {"on_the_method": {"known_error": "We have no test on crystals of molecules or on bands as narrow as its holes', whose masses depend strongly on the functional, and whose real carriers often hop as small polarons."}}, "run_times": {"this_property": ["r²SCAN+rVV10 single point with band energies, 5 runs (50 atoms, 3×3×3 k-mesh): from 33 s (bands at 51 k-points) to 96 s (bands at 320 k-points) on 16 vCPUs (Intel Xeon), summing to 5.3 min.", "BoltzTraP2, band interpolation and Boltzmann transport (50 atoms, 3 bands, 543 irreducible k-points): 4 s on 4 vCPUs (AMD EPYC).", "Together these used 85 vCPU-minutes."]}}